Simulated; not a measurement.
{"material": "amorphous Zr₀.₆Ba₀.₄O₁.₁₆N₀.₂₉ on GaN", "family": "amorphous insulators on GaN and silicon carbide", "design": {"channel": "GaN", "host": "Zr", "guest": "Ba", "share": 0.4, "nitrogen": 0.2}, "what": "band alignment of amorphous Zr₀.₆Ba₀.₄O₁.₁₆N₀.₂₉ on GaN(0001)", "method": "The line-up is the mean of 10 stacks in r²SCAN, and the insulator's edges are the median of 6 vibrating cells in dielectric-dependent PBE0. All were quenched with the learned potential PET-MAD. The channel's edges are HSE06's, with spin–orbit coupling. The code is our DFT code, but for the channel's lattice and spin–orbit shift and the permittivity, which are VASP's. The interfaces are abrupt, with no interlayer. A stack has a gap if r²SCAN gives it over 0.3 eV at its one k-point. The others are averaged in, and the barriers are unsound if they are the majority. The optical permittivity is from r²SCAN in VASP.", "check_against_measurements": {"summary": "Barriers for holes were compared with 18 photoemission values from three groups, mostly of simple oxides on GaN. A change of insulator within one group's values was 0.63 eV off, against 1.03 eV for predicting no change, but among the metal oxides alone it was hardly better than predicting no change. Barriers for electrons failed the same check (1.6 eV off, no better than no change), and oxynitrides, the interface's own dipole and the other properties are unchecked.", "properties": {"barrier for holes": {"bar": "missed, with an error in a change of 0.63 eV, where 0.5 was allowed and predicting no change gives 1.03", "least_change_taken_as_resolved": "0.65 eV"}}, "failed": {"barrier for electrons": "an error in a change of 1.63 eV, against a bar of 0.50 and 1.60 for predicting no change"}}, "known_limit": "Against 12 measured cases on GaN and SiC, ten of this method's conduction edges were within about 0.8 eV, as often high as low. MgO's was about 3 eV too low, and that of an oxide of Al and Ti 1.5 eV too high. So a change in the barrier for electrons between insulators was no better than predicting none.", "caveats": ["By our own rule, a cell is partly crystallised if its cations' strongest Bragg peak is over half a perfect crystal's. Glassy ones have 0.15 to 0.4 of it, and some lie between.", "The hybrid's gaps of these glasses can miss those of real films by about 2 eV either way. Silica's is 9.9 eV against a measured 8.9 (Afanas'ev and Stesmans, 2000), and MgO's barriers on GaN are 2.3 eV for holes and 0.1 for electrons, against a measured 1.2 and 2.8 (Supardan and colleagues, 2019)."], "against_photoemission": "This very pair wasn't compared. In the check's ZrO₂ on GaN, the insulator's conduction edge over the channel's valence edge is 0.32 eV below one group's measured value, and the barrier for holes is 0.75 eV above one group's measured value. Nitrogen moves the valence edge, and this design may miss by another amount.", "percent_of_stacks_with_a_gap": 90.0, "channel_gap_ev": 3.154, "values": {"electron_barrier_ev": 1.293, "hole_barrier_ev": -0.221, "insulator_gap_ev": 4.226, "density_g_cm3": 4.976, "optical_permittivity": 4.118}, "standard_errors_of_sampling": {"electron_barrier_ev": 0.111, "hole_barrier_ev": 0.128, "insulator_gap_ev": 0.121, "density_g_cm3": 0.061, "optical_permittivity": 0.055}, "partly_crystallised_but_counted_with_the_rest": {"stacks": "0 of 10", "cells_of_the_glass": "0 of 6"}, "definitions": "The barrier for holes is the channel's valence edge less the insulator's, and that for electrons is the insulator's conduction edge less the channel's. By our own rule, the glass's valence edge passes over one filled level for every 20 anions, which in oxides usually puts it 0.2 to 0.7 eV under the highest, and with nitrogen can put it further. Its conduction edge passes over up to as many empty levels that are spread over fewer than ten atoms.", "run_times": ["r²SCAN and HSE06 on the channel's crystal in our DFT code (4 atoms): 11 s on 16 vCPUs (Intel Xeon).", "melt, quench and vibrations of the glass with PET-MAD, 6 runs (98 atoms): 1,295 to 1,901 s each on 4 vCPUs (AMD EPYC).", "r²SCAN relaxation of the glass in our DFT code, 6 runs (98 atoms): 271 to 665 s each on 16 vCPUs (Intel Xeon).", "levels of the glass in our DFT code, once with HSE06 and twice with dielectric-dependent PBE0, 6 runs (98 atoms): 406 to 745 s each on 16 vCPUs (Intel Xeon).", "melt and quench of the insulator on the channel with PET-MAD, 10 runs (279 atoms): 541 to 3,741 s each on 16 vCPUs (AMD EPYC, Intel Xeon).", "r²SCAN relaxation of the stack in our DFT code, 10 runs (369 atoms): 505 to 1,598 s each on 16 vCPUs (Intel Xeon)."]}